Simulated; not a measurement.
{"film": "amorphous InGaZnO₄ (cooled at 270 K/ps)", "defect": "one added H", "method": "Plane-wave PAW DFT in VASP 6.6.1, with the potentials In_d, Ga_d_GW, Zn, O and H, at 450 eV, in a periodic amorphous cell of about 72 metal atoms, made self-consistent at the one k-point (¼, ¼, ¼). Each run begins with a rough one in PBEsol, which in a charged cell gives a BRMIX warning, as it starts from neutral atoms. Every run is a single point at a structure that r²SCAN relaxed in our DFT code, in a cell that a learned potential had quenched. A defect's structure is a minimum from a search about one site. It needn't be the lowest there, nor its charge the stable one. The cell has one defect for about 100 O, and a uniform background cancels any charge. Its O are matched to the perfect film's by the least movement, which also names any vacant site, and a distance from the defect is from the nearest of that site and its H. r²SCAN and LAK are meta-GGAs, and HSE06 is a screened hybrid. A quadrupole coupling, as NMR sees it, is C_Q = eQV_zz/h, where V_zz is the largest principal value in size of the electric field gradient at the nucleus, with the atoms at rest and no spin. η is that tensor's asymmetry, from 0 to 1, and near 1 the sign of C_Q means little. Q is 2.85783 for ²H, −25.58 for ¹⁷O, 772 for ¹¹⁵In, 107 for ⁷¹Ga and 122 for ⁶⁷Zn, in mb (Pyykkö, Mol. Phys. 116, 1328, 2018), the last good to 8%. The cores are frozen, so their polarisation is left out. The atoms described are any H, any hydroxyl's O, the nearest metal to any H on metal and, where electrons are trapped, the nearby metal or pair of metals whose spheres gain most s electrons in r²SCAN. Beside an H, those must also match the metals that hold the electrons in our DFT code. If that leaves no O or no metal, the most changed one is added, which is that within 4 Å whose 1s level the defect moves most, up or down. In, Ga and Zn count as bonded to O within 2.65, 2.35 and 2.5 Å, and to H within 2.45, 2.2 and 2.25, and H to O within 1.3.", "film's_making": "The film is modelled by 8 cubic, periodic and stoichiometric cells of 168 atoms, with no surface and no hydrogen of their own. A learned potential cooled each from a melt, at 270 K/ps from 1,900 to 700 K, at no pressure. r²SCAN relaxed the cells to zero pressure, though a cube keeps a shear stress of about 1 GPa, and aged them: it put a vacancy (neutral, and +2) or a proton at each O, or a hydride beside each metal atom, relaxed, undid that and relaxed again, and kept any form that was over 0.04 eV lower with no O–O or metal–metal bond. A wider search can still find lower ones. A sputtered or ALD film isn't made so, and its structure may differ.", "known_errors": "Against PySCF's r²SCAN with all electrons in 11 small molecules, the gradients at In, Ga and Zn were on average 10 to 12% too small with the usual potentials, and 2 to 4% with semicore ones, which free the next s and p shells. With either they were about 4% too small at O, and 3% too large at H. In four cells of amorphous InGaZnO₄, semicore potentials raised In's by 10%, Ga's by 9% and Zn's by 4%. No value here is corrected for that. In five defects' cells with the usual potentials, a cutoff of 600 eV or four k-points moved an element's in r²SCAN by under 1% on average. No larger cell was tried, and no second code has repeated a film.", "lab_check": "Against seven measured couplings of Zn, Ga and O in crystalline oxides and hydroxides, r²SCAN's median miss was 20%, which misses our bar of 15%, LAK's 20% and HSE06's 18%. r²SCAN's were 20 to 26% too small at three Ga, 43% at the one Zn, and up to 17% too large at three O. With semicore potentials, which we tried afterwards, its median miss was 18%. We found none at In or H, or in a film.", "series": "Quadrupole couplings: added H atoms in amorphous InGaZnO₄ (cooled at 270 K/ps)", "cell": {"name": "cell 3, site 101", "atoms_with_no_defect": "In24 Ga24 Zn24 O96", "side_Å": 13.01, "film's_density_g/cm³": 5.75}, "charge": "−1", "hydrogen_is": "H on metal", "atoms_within_4_Å_of_the_defect_or_described_below,_by_their_numbers_in_this_cell,_xyz_in_Å": "H 168: 0.00 0.00 0.00; Ga 38: -1.35 0.81 0.03; Ga 46: 0.10 -1.97 1.14; O 101: 1.65 -1.69 0.18; In 19: 2.49 0.07 -0.51; O 100: -0.79 2.55 -0.20; O 161: 0.05 -0.77 2.57; O 103: -2.35 0.10 -1.40; O 125: -1.39 -2.42 0.22; O 107: 2.29 1.19 1.26; O 92: -2.39 0.64 1.52; Ga 35: 1.10 0.82 2.63; O 117: 1.87 1.34 -2.01; Ga 34: -2.57 -1.72 -0.99; In 0: 0.59 3.04 -1.81; O 86: 0.04 2.37 2.79", "about_this_form": ["This form came from a search for H on metal, which usually isn't the lowest at this charge: in r²SCAN a hydroxyl beside a metal–metal bond is often lower."], "nuclei": [{"nucleus": "²H of atom 168", "is": "an H on metal", "neighbours_(and_how_many_O_each_metal_has)": "Ga at 1.57 Å (3 O); nearest O at 2.37 and 2.68 Å", "C_Q_MHz": {"r²SCAN": 0.074, "LAK": 0.077, "HSE06": 0.074}, "η": {"r²SCAN": 0.16, "LAK": 0.16, "HSE06": 0.17}}, {"nucleus": "¹⁷O of atom 92", "is": "the most changed O within 4 Å", "neighbours_(and_how_many_O_each_metal_has)": "Ga at 1.82 Å (3 O), Zn at 1.95 Å (4 O), In at 2.18 Å (6 O)", "from_the_defect_Å": 2.9, "in_the_perfect_film": "Ga at 1.80 Å (4 O), Zn at 1.94 Å (4 O), In at 2.15 Å (5 O)", "moved_from_there_Å": 0.23, "in_the_perfect_film_in_r²SCAN": {"C_Q_MHz": 5.58, "η": 0.33}, "C_Q_MHz": {"r²SCAN": 6.15, "LAK": 5.87, "HSE06": 6.3}, "η": {"r²SCAN": 0.28, "LAK": 0.31, "HSE06": 0.26}}, {"nucleus": "⁷¹Ga of atom 38", "is": "the nearest metal to an H on metal", "neighbours": "O at 1.82, 1.85 and 1.88 Å; H at 1.57 Å; nearest metal Ga at 2.98 Å", "from_the_defect_Å": 1.57, "in_the_perfect_film": "O at 1.80, 1.82, 1.84 and 1.94 Å; nearest metal In at 2.99 Å", "moved_from_there_Å": 0.98, "in_the_perfect_film_in_r²SCAN": {"C_Q_MHz": 20.5, "η": 0.68}, "C_Q_MHz": {"r²SCAN": -15.2, "LAK": -15.0, "HSE06": -15.5}, "η": {"r²SCAN": 0.36, "LAK": 0.36, "HSE06": 0.36}}], "other_atoms_within_4_Å": {"columns": "the atom (and its neighbours), its distance from the defect in Å, C_Q in MHz in the perfect film in r²SCAN, the same here in r²SCAN, LAK and HSE06, and η here in r²SCAN", "rows": ["Ga 46 (4 O) 2.28 22.7 24.0 24.3 24.7 0.58", "O 101 (In2Ga) 2.37 5.34 4.95 4.45 5.23 0.76", "In 19 (4 O, was 5 O) 2.54 235 204 200 215 0.76", "O 100 (In3Ga) 2.68 -4.64 -3.01 -2.90 -3.11 0.71", "O 161 (Ga3) 2.68 6.61 6.69 6.31 6.86 0.32", "O 103 (InGa2) 2.74 4.10 4.08 3.76 4.27 0.32", "O 125 (Ga2Zn) 2.79 5.35 5.52 5.12 5.72 0.55", "O 107 (InGa2) 2.87 5.82 5.81 5.40 6.05 0.54", "Ga 35 (4 O) 2.97 13.5 12.1 12.0 12.3 0.44", "O 117 (In2Zn) 3.05 5.39 5.95 5.53 6.15 0.81", "Ga 34 (4 O) 3.24 -17.1 -15.8 -15.8 -16.5 0.73", "In 0 (6 O) 3.59 -94 -42 -42 -45 0.56", "O 86 (In3Ga) 3.66 -2.86 -3.27 -3.14 -3.34 0.67"]}, "run_times": ["r²SCAN ground state, with core levels and field gradients, in VASP, 2 runs (168 to 169 atoms): 602 to 626 s each on 16 vCPUs (AMD EPYC, Intel Xeon).", "LAK ground state, with core levels and field gradients, in VASP (169 atoms): 960 s on 16 vCPUs (Intel Xeon).", "HSE06 ground state, with core levels and field gradients, in VASP (169 atoms): 2,228 s on 16 vCPUs (Intel Xeon)."]}